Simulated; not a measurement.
{"formula": "VP", "space_group": "P6_3/mmc", "property": "Bader charges", "method": {"name": "r²SCAN, with Bader's analysis of the density", "program": "our DFT code", "known_error": "In our tests on over 100 crystals, our DFT code's and VASP's mean charges of an element differed by 0.01 e in the median, and by about 0.3 e at most, in perchlorates, where our DFT code's match a calculation with all the electrons."}, "notes": ["A Bader charge is not an oxidation state: in a salt it's usually smaller, and in an alloy it also counts how the atoms share the space.", "Our own script averages the atoms' charges, and gives any maximum of the density on a bond between two like atoms of a non-metal or metalloid to those atoms.", "Electrons between the atoms, as in an electride, count as an atom's unless the density has a maximum there.", "The remaining notes are on the crystal's structure and ground state.", "A non-collinear magnetic order, of which none was calculated, may be lower.", "r²SCAN can give a metal moments that are too large, or that the real one lacks, and can choose the wrong order."], "caution": "The crystal's structure or ground state is in some doubt; see the notes after the results.", "values": {"mean_charges_e": {"V": 1.22, "P": -1.22}, "mean_basin_volumes_Å3": {"V": 9.5, "P": 18.5}}, "structure": {"cell": {"a": 3.267, "c": 6.053}, "sites": [["V", "2a", 0, 0, 0], ["P", "2c", "1/3", "2/3", 0.25]], "relaxed_in": "r²SCAN", "starting_structure": "a measured one from the Crystallography Open Database"}, "ground_state": {"method": "r²SCAN", "program": "our DFT code", "energy_above_hull_meV_per_atom": 0, "magnetic_order": "antiferromagnetic"}, "notes_on_the_results": {"notes": ["The remaining notes are on the crystal's structure and ground state.", "Only estimates put some other structures of this formula higher, so one may still be lower. They rest partly on a stored DFT result in our DFT code's r²SCAN+rVV10, shifted by a fit to the scale of our DFT code's r²SCAN, and partly on a structure that a learned potential relaxed, and DFT didn't.", "In its magnetic order, a distortion strains the crystal by up to 0.3%, which is averaged out in the structure that is given."]}, "run_times": {"this_property": ["Our DFT code, r²SCAN single point with Bader charges (8 atoms, 792 k-points, spin-polarised): 36 s on 16 vCPUs (Intel Xeon)."]}}